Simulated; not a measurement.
{"formula": "Rb4La3PaTe8", "space_group": "R-3m", "property": "Bader charges", "method": {"name": "r²SCAN+rVV10, with Bader's analysis of the density", "program": "our DFT code", "known_error": "In our tests on over 100 crystals, our DFT code's and VASP's mean charges of an element differed by 0.01 e in the median, and by about 0.3 e at most, in perchlorates, where our DFT code's match a calculation with all the electrons."}, "notes": ["A Bader charge is not an oxidation state: in a salt it's usually smaller, and in an alloy it also counts how the atoms share the space.", "Our own script averages the atoms' charges, and gives any maximum of the density on a bond between two like atoms of a non-metal or metalloid to those atoms.", "Electrons between the atoms, as in an electride, count as an atom's unless the density has a maximum there.", "The values leave out spin–orbit coupling.", "The remaining notes are on the crystal's structure and ground state.", "Few compounds of Pa have been made, so a missing competing phase is likelier than usual.", "A partly filled 5f shell has several states in r²SCAN, and a calculation can end in one that is up to 0.1 eV per atom above the lowest, with another gap and another ranking of the magnetic orders. In our tests, r²SCAN's volumes for metals with moments on uranium, plutonium or americium ran from 6% too small to 15% too large.", "The ground state's moments on protactinium are the spins alone, without the orbital moments that spin–orbit coupling brings. The real moments on protactinium, and their order, may be quite different, and in many such metals they vanish.", "r²SCAN+rVV10 can give a metal moments that are too large, or that the real one lacks, and can choose the wrong order."], "caution": "The crystal's structure or ground state is in some doubt; see the notes after the results.", "values": {"mean_charges_e": {"Rb": 0.78, "La": 1.74, "Pa": 1.85, "Te": -1.27}, "mean_basin_volumes_Å3": {"Rb": 30.0, "La": 24.1, "Pa": 25.1, "Te": 52.5}}, "structure": {"cell": {"a": 9.344, "c": 25.3}, "sites": [["Rb", "3a", 0, 0, 0], ["Rb", "9e", 0.5, 0, 0], ["La", "9d", 0.5, 0, 0.5], ["Pa", "3b", 0, 0, 0.5], ["Te", "6c", 0, 0, 0.2373], ["Te", "18h", 0.1634, 0.8366, 0.5698]], "relaxed_in": "r²SCAN+rVV10", "starting_structure": "a calculated one from the Alexandria database"}, "ground_state": {"method": "r²SCAN+rVV10", "program": "our DFT code", "energy_above_hull_meV_per_atom": 13, "magnetic_order": "antiferromagnetic"}, "notes_on_the_results": {"notes": ["The remaining notes are on the crystal's structure and ground state.", "The ground state's Fermi level lies about 0.4 eV above a gap of about 1.7 eV, with 4 electrons between them for every 32 atoms. DFT can miss strong correlation in the 5f bands of protactinium, so the real states at the Fermi level may be quite different.", "Spin–orbit coupling takes the ground state's density of states at the Fermi level from 0.34 to 0.42 per eV per atom."]}, "run_times": {"this_property": ["Our DFT code, r²SCAN+rVV10 single point with Bader charges (32 atoms, 192 k-points, spin-polarised): 25 min on 16 vCPUs (AMD EPYC)."]}}